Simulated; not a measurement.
{"formula": "NbMnP", "space_group": "Pnma", "property": "Bader charges", "method": {"name": "r²SCAN, with Bader's analysis of the density", "program": "our DFT code", "known_error": "In our tests on over 100 crystals, our DFT code's and VASP's mean charges of an element differed by 0.01 e in the median, and by about 0.3 e at most, in perchlorates, where our DFT code's match a calculation with all the electrons."}, "notes": ["A Bader charge is not an oxidation state: in a salt it's usually smaller, and in an alloy it also counts how the atoms share the space.", "Our own script averages the atoms' charges, and gives any maximum of the density on a bond between two like atoms of a non-metal or metalloid to those atoms.", "Electrons between the atoms, as in an electride, count as an atom's unless the density has a maximum there.", "The remaining notes are on the crystal's structure and ground state.", "r²SCAN can give a metal moments that are too large, or that the real one lacks, and can choose the wrong order."], "structure": {"cell": {"a": 6.22, "b": 3.504, "c": 7.421}, "sites": [["Nb", "4c", 0.0331, 0.25, 0.1669], ["Mn", "4c", 0.1393, 0.25, 0.5612], ["P", "4c", 0.2671, 0.25, 0.8679]], "relaxed_in": "r²SCAN", "starting_structure": "a calculated one from the Materials Project"}, "values": {"mean_charges_e": {"Nb": 1.12, "Mn": 0.37, "P": -1.5}, "mean_basin_volumes_Å3": {"Nb": 13.5, "Mn": 10.7, "P": 16.2}}, "ground_state": {"method": "r²SCAN", "program": "our DFT code", "energy_above_hull_meV_per_atom": 0, "magnetic_order": "antiferromagnetic"}, "run_times": {"this_property": ["Our DFT code, r²SCAN single point with Bader charges (12 atoms, 540 k-points, spin-polarised): 25 s on 16 vCPUs (AMD EPYC)."]}}